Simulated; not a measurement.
{"title": "Dissociative adsorption, on bare β-Si₃N₄(0001): Ti(NMe₂)₄ dissociates at its bond to NMe₂", "sort": "dissociative adsorption", "process": "Steps of this sort occur in chemical vapour and atomic layer deposition. These molecules and this surface are one of many combinations that were calculated for comparison, and need not be a working process.", "equation": "Ti(NMe₂)₄ → Ti(NMe₂)₃* + NMe₂*", "notation": "A star marks what is bound to the surface. NMe₂ is dimethylamido.", "surface": "bare β-Si₃N₄(0001)", "molecules": ["Ti(NMe₂)₄, tetrakis(dimethylamido)titanium (TDMAT)"], "series": [{"series": "on several surfaces: Ti(NMe₂)₄ dissociates at its bond to NMe₂", "what_changes": "the surface", "here": "bare β-Si₃N₄(0001)"}, {"series": "on bare β-Si₃N₄(0001): M(NMe₂)₄ dissociates at its bond to NMe₂", "what_changes": "the central atom M", "here": "Ti"}, {"series": "on bare β-Si₃N₄(0001): TiL₄ dissociates at its bond to L", "what_changes": "the ligand L", "here": "NMe₂"}, {"series": "on bare β-Si₃N₄(0001): Ti(NMe₂)₄ loses one NMe₂ after another, the first as it arrives from the gas", "what_changes": "the number of ligands already lost", "here": 0}], "method": {"slab": "The slab was cut from the bulk crystal, with five atomic planes. Its lowest layers are held at the bulk's places, and their cut bonds are capped with H. Its top was annealed with the learned potential PET-MAD-S 1.6, and r²SCAN+rVV10 then chose among several forms. The cell has r²SCAN+rVV10's own lattice constants. This is the cleaved face, whose threefold Si and twofold N atoms have states in the gap. The crystal's own narrow channels run straight through the slab, to its held back. For this record DFT relaxed all but the 60 held atoms of the slab's 123 (Si₄₅N₆₀H₁₈), in a periodic cell of 13.16 by 13.16 Å at 120° (1.50 nm²) that is 30 Å high. Any DFT that went into making the slab beforehand, as for its lattice constants, was done in our DFT code, another plane-wave PAW code.", "dft": "Plane-wave PAW DFT in VASP 6.6.1, with a cutoff of 500 eV, the Γ point alone, Gaussian smearing of 0.01 eV and a dipole correction. Each gas is one molecule in a box, at the same cutoff. The PAW datasets are VASP's C_GW_new, H_GW, N_GW_new, Si and Ti_sv_GW, whose projectors are applied in real space on slabs. Structures were converged on r²SCAN+rVV10's own forces, to 0.03 eV/Å unless a doubt says otherwise, by our optimiser, in which a learned potential only chooses the next point. Each energy is then a single point from a fresh start, with its total moment held at a whole number. Where a closed shell on a slab had orbitals that polarise easily, or a narrow gap, a start with opposed moments was tried too, and a triplet if that won, if the gap was narrow or, in r²SCAN+rVV10, if one atom had filled and empty levels close together. A molecule with a small gap was tried at other total moments. Other methods began from r²SCAN+rVV10's moments, and on a slab kept an open shell's total. The lowest state is given, and that search can miss a lower one. The values in HSE06-D3(BJ), rev-vdW-DF2 and RPBE are such single points on r²SCAN+rVV10's structures, and not those methods' own minima or saddles. RPBE has no dispersion term, so can put a state that dispersion binds, as it does a large adsorbed molecule, far too high. Short launches in RPBE start each run, seed its spins, and print the charges of r²SCAN+rVV10's orbitals, which they then hold still. Their energies and forces, of which VASP can warn, aren't used.", "search": "Paths were searched with the potential PET-MAD (PET-MAD-S 1.6, learned from r²SCAN without spin), with D3(BJ) added. From 12 choices of reacting atoms it relaxed 282 poses with the bonds half made, tried to climb from 40 of them to saddles, and drove the bonds from 52 other starts, and found 12 paths, repeats included. The choices were of these sorts: with the molecule's Ti brought to an N atom bonded to two Si, and its N to a Si atom bonded to three N, across the bond between those; with the molecule's Ti brought to an N atom bonded to two Si, and its N to a Si atom bonded to three N; with the molecule's Ti brought to an N atom bonded to three Si, and its N to a Si atom bonded to three N, across the bond between those; with the molecule's Ti brought to an N atom bonded to three Si, and its N to a Si atom bonded to three N. A second learned potential made 179 further searches for saddles and relaxed 200 poses of the adsorbed gas. 4 of the lowest paths were then tried in DFT. The record gives one that runs downhill from the gas if there is one, and otherwise the lowest, preferring those without side reactions. Each saddle has a negative curvature in DFT, and was followed down on both sides. A lower path, or another reaction altogether, may exist. Any barrier between the gas and the path's start wasn't searched for in DFT.", "zero_point_terms": "They are harmonic, from the vibrations of 19 atoms at and around the reacting bonds, with all the others held. Each is for r²SCAN+rVV10's own states, and needn't suit a method whose value is between others. None is given for a value whose free molecule isn't wholly among those atoms. DFT's are from central differences of 0.03 Å, which soften the turning of an X–H, so that a free H₂'s or HF's reads up to about 200i cm⁻¹. "}, "known_errors": ["This sort of step missed our check against measurements. Against 2 measured activation energies of water's and methanol's sticking on Si(001), with zero-point terms added, r²SCAN+rVV10 was off by 0.45 eV on average (123% of their mean size), and too low in each. On the same structures the error was 0.27 eV (74%) in HSE06-D3(BJ), 0.33 eV (92%) in rev-vdW-DF2, 0.15 eV (40%) in RPBE. An apparent activation energy of sticking is only a rough measure of the saddle's energy from the gas. No precursor was checked. These checks, and any counts of repeated searches, are from calculations in our DFT code, another code. On our DFT code's structures for 81 cases, VASP's barriers and energies differed from that code's by a mean 0.016 eV in r²SCAN+rVV10 (1.4% of their mean size), by 0.009 eV or less in HSE06-D3(BJ) and RPBE (under 1%), and by 0.031 eV in rev-vdW-DF2 (3%). In the 38 quickest of 64 cases that were repeated whole, r²SCAN+rVV10's values differed by a median 0.013 eV (1%). But three of those searches ended with another path or site, and had values up to fourfold, or 1.5 eV, apart.", "In 97 random steps of this kind, searched with one potential, a second search with twice the tries found a path more than 0.1 eV lower, or one with no barrier, in 16, where barriers averaged 0.9 eV. Three slower ones hadn't ended, and neither search can find a mechanism that wasn't among its routes.", "In our DFT code, a finer k-mesh moved barriers and reaction energies by under 0.01 eV on average (under 1%), and by 0.17 eV at most.", "Energies are electronic ones, extrapolated to no smearing, with no zero-point, thermal or entropy terms and no spin–orbit coupling. They hold for this slab and coverage, and the slab's size wasn't varied for this case."], "doubts": ["Some of these results are doubtful; see the notes after them."], "reacting_bonds": {"site_and_mechanism": "with the molecule's Ti brought to an N atom bonded to three Si, and its N to a Si atom bonded to three N, across the bond between those", "bonds_to_form": ["Ti124–N96", "N135–Si87"], "bonds_to_break": ["Ti124–N135"], "bonds_free_to_break_or_stay": ["N96–Si87"]}, "outcome": "One saddle was found on the path.", "values": [{"quantity": "barrier", "definition": "The energy of the saddle less that of the adsorbed complex. The path itself starts 0.04 eV above the latter, and no barrier between those two was calculated.", "eV": {"r²SCAN+rVV10": 0.93, "HSE06-D3(BJ)": 0.92, "rev-vdW-DF2": 0.88, "RPBE": 0.85}, "agreement": "The slab's 3 methods with dispersion span 0.05 eV, or 5% of r²SCAN+rVV10's value.", "zero_point_term_to_add_eV": {"r²SCAN+rVV10": -0.04}}, {"quantity": "saddle's energy from the gas", "definition": "The energy of the saddle less that of the reactants apart. It's negative where the saddle lies below the gas's level.", "eV": {"r²SCAN+rVV10": -5.01, "HSE06-D3(BJ)": -5.29, "rev-vdW-DF2": -4.54, "RPBE": -1.46}, "agreement": "The slab's 3 methods with dispersion agree on the sign, and span 0.75 eV, or 15% of r²SCAN+rVV10's value. RPBE, without dispersion, has the same sign as r²SCAN+rVV10."}, {"quantity": "reverse barrier, with further reactions", "definition": "The energy of the saddle less that of the path's end. It isn't that of the equation as written, since other bonds have changed too (in the path's end, Si93–N103 parted).", "eV": {"r²SCAN+rVV10": 1.91, "HSE06-D3(BJ)": 2.08, "rev-vdW-DF2": 1.86, "RPBE": 1.82}, "agreement": "The slab's 3 methods with dispersion span 0.22 eV, or 12% of r²SCAN+rVV10's value.", "zero_point_term_to_add_eV": {"r²SCAN+rVV10": -0.06}}, {"quantity": "adsorption energy", "definition": "The energy of the adsorbed complex less that of the reactants apart. It's negative where the gas binds. In that state Si87–N135 formed already, though none of the step's bonds has parted. Only places near the reacting sites were searched.", "eV": {"r²SCAN+rVV10": -5.94, "HSE06-D3(BJ)": -6.21, "rev-vdW-DF2": -5.41, "RPBE": -2.3}, "agreement": "The slab's 3 methods with dispersion agree on the sign, and span 0.80 eV, or 13% of r²SCAN+rVV10's value. RPBE, without dispersion, has the same sign as r²SCAN+rVV10."}, {"quantity": "reaction energy, with further reactions", "definition": "The energy of the path's end less that of the reactants apart. It's negative where the step releases energy. The product is the minimum in which this path ends, and may not be the lowest. It isn't that of the equation as written, since other bonds have changed too (in the path's end, Si93–N103 parted).", "eV": {"r²SCAN+rVV10": -6.92, "HSE06-D3(BJ)": -7.37, "rev-vdW-DF2": -6.4, "RPBE": -3.28}, "agreement": "The slab's 3 methods with dispersion agree on the sign, and span 0.97 eV, or 14% of r²SCAN+rVV10's value. RPBE, without dispersion, has the same sign as r²SCAN+rVV10."}, {"quantity": "reaction energy to the lowest product found", "definition": "The same equation's energy, to the lowest product found, which DFT relaxed from a like state that this or another case had reached on the same face. In it Si89 is bonded to N101, N95, N83 and N126; Si92 is bonded to N105, N135, N77 and N95; Si93 is bonded to N103, N78, N153 and N96; N99 is bonded to Si85, Si72 and Ti124; N101 is bonded to Si89, Si65 and Ti124; N103 is bonded to Si93, Si67 and Ti124; Ti124 is bonded to N144, N101, N99, N103, N126 and N153; N126 is bonded to C125, C127, Si89 and Ti124; N135 is bonded to C136, C134 and Si92; N153 is bonded to C154, C152, Si93 and Ti124.", "eV": null}], "notes": ["In the potential, 3 of the 12 paths that were found reached the product with no saddle.", "No rate is given, since the barrier or the vibrations that were calculated don't support one.", "HSE06-D3(BJ)'s exact exchange is on VASP's coarser grid (PRECFOCK = Fast). "], "states": {"about": "All of these are r²SCAN+rVV10's, unless a key names another method. An atom's number is its place in the cell, and a bonded neighbour is any atom within about 1.3 times the sum of the covalent radii, which at a saddle can be a mere contact. Energies count from the surface before the step, with any arriving gas far away. An imaginary wavenumber is from DFT's curvature along a direction that the optimiser's model gave, so its size is roughly a lower limit. A slab's gap and edges are those of the whole thin slab at its k-points, surface states and underside included, so they aren't the material's own. Where a molecule has no bound empty level, its LUMO is a state of its box. The dipole is the whole cell's, and is positive where its positive end is on top. Bader's charges are from VASP's smooth valence density, in basins that critic2 found, and in tests lay up to 0.23 e from those of our DFT code (about 6% of Si's, and 10% of H's). ", "in_order": [{"state": "the surface before the step", "is": "a minimum", "lengths_Å": {"N96–Si87": 1.74}, "bonded_neighbours_Å": {"Si87": "N98 1.60, N81 1.70, N96 1.74", "N96": "Si87 1.74, Si93 1.74, Si90 1.74"}, "bader_charges_e": {"Si87": 2.9, "N96": -2.28}, "gap_eV": {"r²SCAN+rVV10": 2.87, "HSE06-D3(BJ)": 3.77}, "band_edges_from_the_vacuum_eV": {"r²SCAN+rVV10": {"highest_filled": -6.21, "lowest_empty": -3.34}, "HSE06-D3(BJ)": {"highest_filled": -6.76, "lowest_empty": -3.0}}, "dipole_e_Å": -1.16}, {"state": "the arriving gas", "is": "a molecule of TiC₈H₂₄N₄", "lengths_Å": {"Ti124–N135": 1.91}, "bonded_neighbours_Å": {"Ti124": "N153 1.91, N126 1.91, N135 1.91, N144 1.91", "N135": "C134 1.44, C136 1.45, Ti124 1.91"}, "bader_charges_e": {"Ti124": 2.04, "N135": -1.26}, "homo_lumo_gap_eV": {"r²SCAN+rVV10": 3.45, "HSE06-D3(BJ)": 4.54}}, {"state": "the adsorbed complex", "is": "a minimum off the path, the lowest that was found with the gas whole, which may lie at another site", "energy_eV": -5.94, "lengths_Å": {"Ti124–N135": 2.16, "Ti124–N96": 2.05, "N126–Si90": 1.85}, "bonded_neighbours_Å": {"Si90": "N102 1.63, N84 1.72, N96 1.81, N126 1.85", "N96": "Si90 1.81, Si87 1.82, Si93 1.82, Ti124 2.05", "Ti124": "N144 1.90, N96 2.05, N153 2.14, N126 2.15, N135 2.16, C145 2.63", "N126": "C125 1.48, C127 1.48, Si90 1.85, Ti124 2.15", "N135": "C134 1.48, C136 1.49, Si87 1.86, Ti124 2.16"}, "bader_charges_e": {"Si90": 3.04, "N96": -2.18, "Ti124": 2.02, "N126": -1.45, "N135": -1.46, "sum over the atoms from the gas": -0.2}, "gap_eV": {"r²SCAN+rVV10": 1.05, "HSE06-D3(BJ)": 2.05}, "dipole_e_Å": 0.77, "other_bonds_since_the_reactants": "Si90–N126 and Si93–N153 formed"}, {"state": "the path's start", "is": "a minimum", "energy_eV": -5.9, "lengths_Å": {"Ti124–N96": 2.04, "N135–Si87": 1.86, "Ti124–N135": 2.19, "N96–Si87": 1.81}, "other_bonds_since_the_reactants": "Si90–N144 and Si93–N126 formed"}, {"state": "the saddle", "is": "a saddle", "energy_eV": -5.01, "lengths_Å": {"Ti124–N96": 1.99, "N135–Si87": 1.75, "Ti124–N135": 3.5, "N96–Si87": 1.87}, "angles_deg": {"N135–Ti124–N96": 53, "Si87–N96–Ti124": 127, "Ti124–N135–Si87": 74, "N96–Si87–N135": 101}, "bonded_neighbours_Å": {"Si87": "N98 1.64, N135 1.75, N81 1.77, N96 1.87", "N96": "Si87 1.87, Si90 1.87, Si93 1.88, Ti124 1.99", "Ti124": "N153 1.88, N96 1.99, N144 2.06, N126 2.11, H148 2.09, C143 2.49, Si93 2.54", "N135": "C136 1.46, C134 1.46, Si87 1.75"}, "bader_charges_e": {"Si87": 3.05, "N96": -2.1, "Ti124": 2.01, "N135": -1.54, "sum over the atoms from the gas": -0.36}, "gap_eV": {"r²SCAN+rVV10": 0.72, "HSE06-D3(BJ)": 1.72}, "dipole_e_Å": 0.56, "other_bonds_since_the_reactants": "Si90–N144, Si93–N126, Ti124–C143 and Ti124–H148 formed"}, {"state": "the path's end", "is": "a minimum", "energy_eV": -6.92, "lengths_Å": {"Ti124–N96": 2.47, "N135–Si87": 1.71, "Ti124–N135": 4.67, "N96–Si87": 1.79}, "bonded_neighbours_Å": {"Si87": "N135 1.71, N81 1.73, N98 1.75, N96 1.79, Si93 2.47", "N96": "Si93 1.74, Si90 1.78, Si87 1.79, Ti124 2.47", "Ti124": "N103 1.73, N153 1.91, N144 2.11, N126 2.13, N96 2.47", "N135": "C136 1.45, C134 1.46, Si87 1.71"}, "bader_charges_e": {"Si87": 3.07, "N96": -2.29, "Ti124": 1.97, "N135": -1.58, "sum over the atoms from the gas": -0.63}, "gap_eV": {"r²SCAN+rVV10": 2.42, "HSE06-D3(BJ)": 3.32}, "dipole_e_Å": 0.08, "other_bonds_since_the_reactants": "Si90–N144, Si93–N98, Si93–N126 and N103–Ti124 formed, and Si93–N103 parted"}]}, "structures": {"about": "Positions in Å of the reacting groups and the atoms that hold them, with the vacuum along +z. The slab is periodic in its plane, so two bonded atoms may be printed a cell apart. The minima and saddles are r²SCAN+rVV10's.", "the path's start": "N81 8.60 5.20 11.57; Si87 7.96 5.97 12.98; Si90 10.57 7.72 12.98; Si93 7.77 9.10 12.96; N96 8.77 7.58 13.17; N98 6.34 6.08 12.99; N103 8.69 10.44 12.98; Ti124 8.75 7.66 15.21; C125 6.00 8.18 15.15; N126 7.17 9.01 14.73; C127 7.02 10.35 15.33; H128 6.02 8.03 16.23; H129 5.08 8.72 14.87; H130 5.98 7.24 14.58; H131 7.94 10.93 15.23; H132 6.73 10.25 16.38; H133 6.23 10.89 14.80; C134 9.67 4.85 15.07; N135 8.40 5.55 14.74; C136 7.30 4.86 15.45; H137 10.47 5.20 14.41; H138 9.93 5.03 16.11; H139 9.53 3.78 14.89; H140 6.35 5.37 15.29; H141 7.53 4.81 16.51; H142 7.21 3.84 15.05; C143 10.75 9.77 15.11; N144 10.72 8.33 14.75; C145 11.83 7.67 15.48; H146 11.67 10.21 14.71; H147 10.74 9.87 16.20; H148 9.92 10.30 14.62; H149 11.85 6.60 15.28; H150 12.78 8.10 15.14; H151 11.71 7.86 16.56; C152 8.73 8.62 17.60; N153 8.84 7.27 17.07; C154 8.96 6.32 18.16; H155 8.69 9.37 16.80; H156 7.82 8.75 18.20; H157 9.61 8.88 18.22; H158 9.08 5.31 17.79; H159 9.83 6.56 18.79; H160 8.07 6.35 18.80", "the saddle": "N81 8.59 5.22 11.61; Si87 7.97 5.93 13.11; Si90 10.60 7.76 12.94; Si93 7.65 9.05 12.91; N96 8.77 7.60 13.33; N98 6.36 6.21 12.99; N103 8.73 10.30 13.02; Ti124 8.97 8.61 15.03; C125 6.06 8.22 15.23; N126 6.98 9.19 14.60; C127 6.70 10.53 15.13; H128 6.05 8.40 16.31; H129 5.06 8.37 14.82; H130 6.35 7.19 15.00; H131 7.22 11.29 14.55; H132 7.00 10.58 16.19; H133 5.62 10.72 15.08; C134 9.61 4.74 15.15; N135 8.31 5.19 14.66; C136 7.24 4.41 15.26; H137 10.41 5.21 14.58; H138 9.71 4.97 16.22; H139 9.71 3.66 15.03; H140 6.27 4.78 14.94; H141 7.31 4.47 16.36; H142 7.32 3.35 14.99; C143 10.97 10.07 14.85; N144 10.96 8.64 14.53; C145 11.91 7.89 15.40; H146 10.97 10.73 13.99; H147 11.80 10.30 15.51; H148 10.04 10.37 15.42; H149 11.73 6.82 15.30; H150 12.93 8.10 15.07; H151 11.77 8.21 16.44; C152 9.16 9.28 17.89; N153 8.86 8.28 16.88; C154 8.38 7.05 17.47; H155 9.48 10.23 17.44; H156 8.28 9.48 18.51; H157 9.97 8.94 18.55; H158 8.10 6.34 16.68; H159 9.15 6.59 18.10; H160 7.49 7.24 18.09", "the path's end": "N81 8.55 5.14 11.57; Si87 8.15 5.88 13.07; Si90 10.58 7.70 13.04; Si93 7.22 8.17 12.97; N96 8.82 7.53 13.22; N98 6.54 6.54 12.88; N103 8.86 10.46 13.10; Ti124 8.97 9.59 14.59; C125 6.66 7.85 15.63; N126 6.95 8.90 14.63; C127 6.23 10.13 15.03; H128 6.83 8.25 16.63; H129 5.61 7.54 15.55; H130 7.29 6.97 15.48; H131 6.41 10.93 14.32; H132 6.61 10.43 16.02; H133 5.16 9.94 15.10; C134 9.41 4.44 15.18; N135 8.22 4.99 14.53; C136 7.01 4.38 15.07; H137 10.31 4.76 14.65; H138 9.46 4.79 16.22; H139 9.38 3.35 15.17; H140 6.12 4.87 14.68; H141 7.00 4.49 16.17; H142 6.96 3.31 14.84; C143 11.88 9.23 15.33; N144 10.76 8.48 14.72; C145 10.44 7.40 15.69; H146 12.03 10.18 14.83; H147 12.81 8.64 15.26; H148 11.64 9.39 16.38; H149 9.54 6.86 15.41; H150 11.27 6.69 15.74; H151 10.30 7.84 16.69; C152 9.46 12.27 15.90; N153 9.19 10.85 16.00; C154 9.02 10.43 17.37; H155 9.74 12.53 14.87; H156 8.59 12.87 16.21; H157 10.31 12.56 16.54; H158 8.79 9.36 17.43; H159 9.93 10.60 17.98; H160 8.20 10.97 17.87"}, "notes_on_the_results": {"doubts": ["By the path's end, Si93–N103 parted too. The equation doesn't show that, and the energies include it.", "Another proposed path, which might be lower, came to nothing in DFT. The path has a hump, at which no saddle was found."]}, "run_times": ["search for the step's paths with the learned potential PET-MAD and D3(BJ) (160 atoms): 21,445 s on 16 vCPUs (AMD EPYC).", "first guesses at the step's saddles with the learned potential PET-MAD and D3(BJ) (160 atoms): 982 s on 16 vCPUs (AMD EPYC).", "searches for saddles and their ends with a learned potential, and not DFT, 3 runs (160 atoms): 19 to 656 s each on one shared H100.", "turning groups about their bonds, with no energies: 4 s on 4 vCPUs (AMD EPYC).", "relaxations with a learned potential, and not DFT, 2 runs (160 atoms): 50 to 96 s each on one shared H100.", "checks of the proposed structures with the learned potential PET-MAD and D3(BJ), 2 runs (160 atoms): 38 to 3,302 s each on 8 vCPUs (AMD EPYC).", "r²SCAN+rVV10 relaxation in VASP, with the learned potential PET-MAD choosing the steps, 6 runs (123 to 160 atoms): 403 to 4,191 s each on 32 vCPUs (AMD EPYC, Intel Xeon).", "r²SCAN+rVV10 single point in VASP, after a rough start in RPBE, 9 runs (123 to 160 atoms): 404 to 3,171 s each on 32 vCPUs (AMD EPYC).", "r²SCAN+rVV10 relaxation of a molecule in VASP, with the learned potential PET-MAD choosing the steps, 2 runs (37 atoms): 984 to 5,798 s each on 8 vCPUs (AMD EPYC).", "r²SCAN+rVV10 single point of a molecule in VASP, after a rough start in RPBE (37 atoms): 748 s on 8 vCPUs (AMD EPYC).", "r²SCAN+rVV10 search for saddles and their ends in VASP, with the learned potential PET-MAD choosing the steps (160 atoms): 52,220 s on 32 vCPUs (AMD EPYC).", "search for the lowest product with the learned potential PET-MAD and D3(BJ) (160 atoms): 1,296 s on 16 vCPUs (AMD EPYC).", "rev-vdW-DF2 single point in VASP, after a rough start in RPBE, 5 runs (123 to 160 atoms): 228 to 1,115 s each on 16 vCPUs (AMD EPYC, Intel Xeon).", "RPBE single point in VASP, after a rough start in RPBE, 5 runs (123 to 160 atoms): 231 to 1,032 s each on 16 vCPUs (AMD EPYC, Intel Xeon).", "HSE06-D3(BJ) single point in VASP, after a rough start in RPBE, 5 runs (123 to 160 atoms): 476 to 3,002 s each on 32 vCPUs (AMD EPYC).", "rev-vdW-DF2 single point of a molecule in VASP, after a rough start in RPBE (37 atoms): 2,376 s on 8 vCPUs (Intel Xeon).", "RPBE single point of a molecule in VASP, after a rough start in RPBE (37 atoms): 480 s on 8 vCPUs (Intel Xeon).", "HSE06-D3(BJ) single point of a molecule in VASP, after a rough start in RPBE (37 atoms): 142 s on 8 vCPUs (Intel Xeon).", "r²SCAN+rVV10 force constants by finite differences in VASP, 4 runs (123 to 160 atoms): 3,619 to 20,303 s each on 32 vCPUs (AMD EPYC, Intel Xeon).", "r²SCAN+rVV10 force constants by finite differences in VASP (37 atoms): 9,841 s on 8 vCPUs (AMD EPYC)."]}